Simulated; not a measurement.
{"formula": "C4H4N2S2", "space_group": "P2_1/c", "property": "spin–orbit splittings at the band edges", "method": {"name": "r²SCAN with spin–orbit coupling", "program": "dft", "known_error": "In our tests on 11 semiconductors with no atom heavier than tellurium, r²SCAN's split-off energies were typically 5% under the measured ones (in Carrier and Wei, arXiv:cond-mat/0403409), while its gaps are usually too narrow, and its spin splittings have had only one test against measurement (Sakano et al., arXiv:1205.3005)."}, "notes": ["The bands, and so the gap, were made self-consistent with spin–orbit coupling, with no atom moved.", "The crystal has an inversion, which with time reversal keeps every level twofold, so no band's spins are split.", "Coordinates of k are in the reciprocal axes of the conventional cell.", "The remaining notes are on the crystal's structure and ground state.", "In a crystal of molecules, the gap in r²SCAN+rVV10 was typically 35 to 45% narrower than by G₀W₀ in our tests."], "values": {"r²SCAN_gap_without_the_coupling_eV": 2.54, "r²SCAN_gap_with_the_coupling_eV": 2.54, "valence_top_at": "near k = (0.42, 0.5, −0.5)", "conduction_bottom_at": "Γ", "valence_spin_splitting_meV": 0, "valence_spin_splitting_coefficient_α_eV_Å": 0, "conduction_spin_splitting_meV": 0, "conduction_spin_splitting_coefficient_α_eV_Å": 0}, "structure": {"cell": {"a": 4.195, "b": 14.577, "c": 9.637, "beta": 100.91}, "sites": [["C", "4e", 0.005, 0.1222, 0.3371], ["C", "4e", 0.0635, 0.1944, 0.2461], ["C", "4e", 0.2193, 0.1752, 0.1383], ["C", "4e", 0.2665, 0.0164, 0.1981], ["H", "4e", 0.0157, 0.7367, 0.7367], ["H", "4e", 0.0843, 0.5165, 0.873], ["H", "4e", 0.2732, 0.2267, 0.065], ["H", "4e", 0.4255, 0.077, 0.0299], ["N", "4e", 0.1075, 0.0366, 0.3044], ["N", "4e", 0.3183, 0.0887, 0.1165], ["S", "4e", 0.1776, 0.6358, 0.0244], ["S", "4e", 0.3886, 0.5904, 0.6706]], "relaxed_in": "r²SCAN+rVV10", "starting_structure": "a measured one from the Crystallography Open Database"}, "ground_state": {"method": "r²SCAN+rVV10", "program": "dft", "energy_above_hull_meV_per_atom": 154, "magnetic_order": "none"}, "notes_on_the_results": {"notes": ["Without the coupling, neither edge is a threefold level that lies clear of the other bands, so no split-off energy is given."]}, "run_times": {"this_property": ["r²SCAN single point (48 atoms, 16 k-points): 24 s on 4 vCPUs (Intel Xeon).", "r²SCAN single point (48 atoms, 72 k-points): 13 s on 16 vCPUs (Intel Xeon).", "r²SCAN single point with band energies, 3 runs (48 atoms, 16 k-points): from 14 s (bands at 32 k-points) to 26 s (bands at 56 k-points) on 16 vCPUs (Intel Xeon), summing to 58 s.", "r²SCAN+SOC single point with band energies (48 atoms, 16 k-points, with a search for the band edges over many further k-points): 18 s on 16 vCPUs (Intel Xeon).", "Together these used 25 vCPU-minutes."]}}